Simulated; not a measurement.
{"material": "amorphous Ga₀.₈In₀.₂O₁.₂₉N₀.₁₄ on 4H-SiC", "family": "amorphous insulators on GaN and silicon carbide", "design": {"channel": "4H-SiC", "host": "Ga", "guest": "In", "share": 0.2, "nitrogen": 0.1}, "what": "one cell of amorphous Ga₀.₈In₀.₂O₁.₂₉N₀.₁₄", "formula": "Ga41In10N7O66", "method": "Quenched from the melt with the learned potential PET-MAD, which also gave the vibrations, and relaxed with its cell in r²SCAN (our DFT code). The gap with vibrations is from one snapshot, so its difference from the gap at rest is noisy. A gap is at Γ. It passes over one filled level for every 20 anions, and up to as many empty ones that are spread over fewer than ten atoms. The optical permittivity is from r²SCAN in VASP.", "check_against_measurements": {"summary": "Barriers for holes were compared with 18 photoemission values from three groups, mostly of simple oxides on GaN. A change of insulator within one group's values was 0.63 eV off, against 1.03 eV for predicting no change, but among the metal oxides alone it was hardly better than predicting no change. Barriers for electrons failed the same check (1.6 eV off, no better than no change), and oxynitrides, the interface's own dipole and the other properties are unchecked.", "properties": {"barrier for holes": {"bar": "missed, with an error in a change of 0.63 eV, where 0.5 was allowed and predicting no change gives 1.03", "least_change_taken_as_resolved": "0.65 eV"}}, "failed": {"barrier for electrons": "an error in a change of 1.63 eV, against a bar of 0.50 and 1.60 for predicting no change"}}, "known_limit": "Against 12 measured cases on GaN and SiC, ten of this method's conduction edges were within about 0.8 eV, as often high as low. MgO's was about 3 eV too low, and that of an oxide of Al and Ti 1.5 eV too high. So a change in the barrier for electrons between insulators was no better than predicting none.", "caveats": ["By our own rule, a cell is partly crystallised if its cations' strongest Bragg peak is over half a perfect crystal's. Glassy ones have 0.15 to 0.4 of it, and some lie between.", "The hybrid's gaps of these glasses can miss those of real films by about 2 eV either way. Silica's is 9.9 eV against a measured 8.9 (Afanas'ev and Stesmans, 2000), and MgO's barriers on GaN are 2.3 eV for holes and 0.1 for electrons, against a measured 1.2 and 2.8 (Supardan and colleagues, 2019)."], "quench_ps": 14.4, "partly_crystallised": false, "density_g_cm3": 5.499, "optical_permittivity_zz": 3.96, "gap_ev": {"r2scan": 1.991, "hse06": 3.016, "dielectric_dependent_pbe0": 3.764, "dielectric_dependent_pbe0_with_vibrations": 3.579}, "cations": {"Ga": {"anions_around": 4.341, "median_bond_angstrom": 1.884}, "In": {"anions_around": 5.2, "median_bond_angstrom": 2.15}}, "largest_force_left_ev_angstrom": 0.027, "structure_from_learned_potential": {"lattice_angstrom": [[11.648, 0.0, 0.0], [0.0, 11.648, 0.0], [0.0, 0.0, 11.648]], "sites_fractional": [["O", 0.3544, 0.6347, 0.969], ["O", 0.1353, 0.6024, 0.8583], ["O", 0.5276, 0.7919, 0.7496], ["O", 0.0507, 0.3162, 0.2294], ["Ga", 0.9278, 0.2191, 0.2199], ["O", 0.2471, 0.3576, 0.1045], ["Ga", 0.0601, 0.476, 0.2066], ["O", 0.77, 0.4565, 0.4302], ["Ga", 0.3828, 0.0096, 0.4813], ["O", 0.3058, 0.7419, 0.7196], ["O", 0.3748, 0.5169, 0.747], ["O", 0.6884, 0.0313, 0.736], ["Ga", 0.0393, 0.558, 0.7262], ["N", 0.8843, 0.1905, 0.0694], ["Ga", 0.8725, 0.9713, 0.602], ["O", 0.622, 0.6224, 0.0232], ["Ga", 0.5208, 0.3945, 0.2253], ["Ga", 0.2702, 0.2388, 0.0052], ["Ga", 0.373, 0.887, 0.7465], ["Ga", 0.1549, 0.8451, 0.3689], ["In", 0.3068, 0.536, 0.117], ["In", 0.9579, 0.7351, 0.5386], ["Ga", 0.7702, 0.4848, 0.7809], ["Ga", 0.9721, 0.9519, 0.2469], ["O", 0.9891, 0.4405, 0.0362], ["Ga", 0.198, 0.2543, 0.2356], ["Ga", 0.2453, 0.6912, 0.5733], ["O", 0.0687, 0.9817, 0.9504], ["Ga", 0.6827, 0.7671, 0.4491], ["O", 0.129, 0.7315, 0.4757], ["O", 0.7476, 0.8077, 0.9105], ["Ga", 0.4202, 0.1717, 0.785], ["O", 0.957, 0.2098, 0.8323], ["O", 0.3218, 0.2614, 0.6982], ["In", 0.276, 0.9674, 0.182], ["O", 0.859, 0.1218, 0.5686], ["Ga", 0.0952, 0.4643, 0.4915], ["Ga", 0.4986, 0.9904, 0.9717], ["O", 0.8077, 0.286, 0.298], ["O", 0.156, 0.4981, 0.3495], ["O", 0.1904, 0.1696, 0.8876], ["O", 0.7636, 0.8601, 0.5708], ["Ga", 0.7769, 0.9415, 0.8292], ["Ga", 0.0271, 0.5805, 0.9756], ["N", 0.384, 0.6535, 0.4965], ["O", 0.0231, 0.7229, 0.7015], ["O", 0.6408, 0.1916, 0.4771], ["O", 0.1343, 0.5833, 0.1143], ["O", 0.9665, 0.5434, 0.5691], ["O", 0.523, 0.8301, 0.9772], ["O", 0.1199, 0.3868, 0.7481], ["Ga", 0.3911, 0.7703, 0.0464], ["In", 0.5029, 0.6275, 0.6548], ["O", 0.9142, 0.541, 0.8256], ["O", 0.0009, 0.8013, 0.2925], ["N", 0.3901, 0.0165, 0.8525], ["O", 0.2455, 0.3809, 0.5279], ["O", 0.6862, 0.0573, 0.24], ["N", 0.5425, 0.2321, 0.2252], ["In", 0.5988, 0.9203, 0.6335], ["O", 0.1827, 0.2007, 0.3831], ["Ga", 0.8635, 0.4176, 0.5474], ["Ga", 0.5369, 0.2335, 0.0533], ["In", 0.4381, 0.7722, 0.3546], ["O", 0.5278, 0.3953, 0.059], ["Ga", 0.892, 0.6887, 0.2757], ["In", 0.7317, 0.2054, 0.6681], ["N", 0.764, 0.3796, 0.6617], ["Ga", 0.6594, 0.4707, 0.0134], ["O", 0.935, 0.0927, 0.317], ["O", 0.6401, 0.5912, 0.7895], ["O", 0.1256, 0.9769, 0.2766], ["O", 0.4448, 0.0036, 0.1188], ["N", 0.6229, 0.5111, 0.273], ["O", 0.7415, 0.3865, 0.9067], ["O", 0.2396, 0.14, 0.1311], ["In", 0.0089, 0.1655, 0.4679], ["O", 0.8613, 0.9327, 0.1358], ["Ga", 0.8417, 0.7977, 0.0455], ["Ga", 0.5226, 0.0652, 0.2398], ["Ga", 0.1403, 0.9831, 0.612], ["Ga", 0.6132, 0.7193, 0.8879], ["O", 0.8294, 0.7104, 0.4183], ["O", 0.4271, 0.9834, 0.6304], ["O", 0.9741, 0.7362, 0.9812], ["Ga", 0.2658, 0.4143, 0.6891], ["Ga", 0.962, 0.1027, 0.9454], ["O", 0.009, 0.9252, 0.534], ["Ga", 0.6223, 0.5051, 0.4403], ["O", 0.6171, 0.1018, 0.0049], ["O", 0.9248, 0.5339, 0.2683], ["Ga", 0.6145, 0.6548, 0.1844], ["O", 0.5, 0.4103, 0.4895], ["O", 0.8228, 0.024, 0.9471], ["O", 0.6327, 0.6324, 0.531], ["Ga", 0.7847, 0.4478, 0.2695], ["Ga", 0.2484, 0.2201, 0.5342], ["O", 0.2412, 0.9356, 0.4959], ["Ga", 0.5127, 0.259, 0.5428], ["O", 0.5465, 0.2175, 0.6945], ["N", 0.1249, 0.1454, 0.6155], ["In", 0.0371, 0.8328, 0.8385], ["O", 0.2807, 0.8088, 0.2792], ["O", 0.7876, 0.7007, 0.1573], ["In", 0.3365, 0.496, 0.4197], ["O", 0.913, 0.9351, 0.7522], ["Ga", 0.7633, 0.068, 0.0901], ["O", 0.6113, 0.7614, 0.3005], ["O", 0.2735, 0.8781, 0.0192], ["O", 0.3918, 0.1705, 0.4878], ["Ga", 0.0949, 0.2302, 0.7602], ["O", 0.3775, 0.4494, 0.2575], ["O", 0.1886, 0.9282, 0.7576], ["Ga", 0.2872, 0.6225, 0.8291], ["Ga", 0.6812, 0.1988, 0.3255], ["O", 0.7692, 0.4174, 0.1146], ["O", 0.4238, 0.9853, 0.3329], ["O", 0.1765, 0.5552, 0.6228], ["Ga", 0.8676, 0.3451, 0.0052], ["O", 0.4387, 0.6815, 0.1723], ["O", 0.9912, 0.3416, 0.4897], ["O", 0.5492, 0.8554, 0.4816], ["O", 0.4183, 0.2285, 0.9441], ["Ga", 0.2242, 0.0049, 0.9043]]}, "structure_after_r2scan": {"lattice_angstrom": [[11.684, -0.334, -0.182], [-0.334, 11.57, 0.222], [-0.182, 0.222, 11.544]], "sites_fractional": [["O", 0.3583, 0.66, 0.956], ["O", 0.1387, 0.606, 0.8597], ["O", 0.5327, 0.7736, 0.7711], ["O", 0.0762, 0.3194, 0.2255], ["Ga", 0.9465, 0.2212, 0.2181], ["O", 0.2595, 0.4036, 0.9913], ["Ga", 0.0591, 0.4832, 0.2151], ["O", 0.7591, 0.4273, 0.4301], ["Ga", 0.3715, 0.0205, 0.4778], ["O", 0.3145, 0.7571, 0.6993], ["O", 0.3792, 0.5335, 0.7435], ["O", 0.6901, 0.0211, 0.7101], ["Ga", 0.0416, 0.5516, 0.7301], ["N", 0.8888, 0.1877, 0.0693], ["Ga", 0.8684, 0.9701, 0.5958], ["O", 0.5918, 0.626, 0.0446], ["Ga", 0.5106, 0.3856, 0.225], ["Ga", 0.2823, 0.2548, 0.9889], ["Ga", 0.4178, 0.8856, 0.7425], ["Ga", 0.1524, 0.8616, 0.364], ["In", 0.3063, 0.5371, 0.0922], ["In", 0.965, 0.7313, 0.5375], ["Ga", 0.7754, 0.4648, 0.7954], ["Ga", 0.959, 0.9583, 0.2481], ["O", 0.9766, 0.443, 0.0597], ["Ga", 0.2218, 0.267, 0.2572], ["Ga", 0.248, 0.6911, 0.5604], ["O", 0.0559, 0.9805, 0.9471], ["Ga", 0.6817, 0.757, 0.4602], ["O", 0.1296, 0.7382, 0.4685], ["O", 0.7373, 0.8057, 0.9241], ["Ga", 0.4331, 0.1705, 0.7836], ["O", 0.951, 0.1918, 0.8115], ["O", 0.3345, 0.2673, 0.7031], ["In", 0.2566, 0.9905, 0.1597], ["O", 0.8664, 0.1259, 0.5759], ["Ga", 0.098, 0.4653, 0.4998], ["Ga", 0.4894, 0.9999, 0.9786], ["O", 0.8218, 0.2884, 0.2816], ["O", 0.155, 0.5054, 0.3551], ["O", 0.1935, 0.162, 0.8874], ["O", 0.7571, 0.9011, 0.5017], ["Ga", 0.7573, 0.931, 0.8225], ["Ga", 0.0291, 0.5741, 0.9774], ["N", 0.3752, 0.6456, 0.4795], ["O", 0.0105, 0.7123, 0.706], ["O", 0.6377, 0.1653, 0.4689], ["O", 0.1383, 0.5862, 0.1145], ["O", 0.9684, 0.5373, 0.5691], ["O", 0.5192, 0.844, 0.9965], ["O", 0.1254, 0.3802, 0.7463], ["Ga", 0.3801, 0.7823, 0.0535], ["In", 0.494, 0.6567, 0.6321], ["O", 0.926, 0.5172, 0.838], ["O", 0.9907, 0.8098, 0.3015], ["N", 0.3919, 0.011, 0.8428], ["O", 0.2456, 0.386, 0.5354], ["O", 0.6921, 0.0553, 0.2365], ["N", 0.5559, 0.2304, 0.2243], ["In", 0.6109, 0.9869, 0.5437], ["O", 0.1872, 0.1989, 0.3964], ["Ga", 0.8643, 0.408, 0.549], ["Ga", 0.5492, 0.2403, 0.0506], ["In", 0.4342, 0.7783, 0.3543], ["O", 0.5202, 0.3972, 0.0584], ["Ga", 0.8878, 0.6857, 0.2885], ["In", 0.771, 0.195, 0.7166], ["N", 0.7706, 0.3694, 0.6698], ["Ga", 0.6463, 0.4835, 0.9952], ["O", 0.9347, 0.0945, 0.3222], ["O", 0.6653, 0.5647, 0.8516], ["O", 0.1158, 0.9891, 0.2591], ["O", 0.4344, 0.0048, 0.1298], ["N", 0.6096, 0.508, 0.2819], ["O", 0.7308, 0.3524, 0.9154], ["O", 0.2625, 0.1777, 0.137], ["In", 0.014, 0.1667, 0.475], ["O", 0.8589, 0.9345, 0.1239], ["Ga", 0.8405, 0.7902, 0.0495], ["Ga", 0.5296, 0.0632, 0.2429], ["Ga", 0.1373, 0.9798, 0.616], ["Ga", 0.5968, 0.7196, 0.9116], ["O", 0.8233, 0.694, 0.4306], ["O", 0.4457, 0.9841, 0.6164], ["O", 0.9646, 0.7256, 0.9858], ["Ga", 0.274, 0.4173, 0.6981], ["Ga", 0.9546, 0.0989, 0.9441], ["O", 0.0044, 0.9231, 0.5367], ["Ga", 0.6239, 0.4951, 0.4492], ["O", 0.6157, 0.1047, 0.01], ["O", 0.9239, 0.5342, 0.2785], ["Ga", 0.6154, 0.6543, 0.1985], ["O", 0.4989, 0.3967, 0.4852], ["O", 0.8028, 0.0392, 0.9255], ["O", 0.6414, 0.6123, 0.5499], ["Ga", 0.779, 0.4468, 0.2683], ["Ga", 0.258, 0.2249, 0.5489], ["O", 0.2309, 0.9487, 0.4927], ["Ga", 0.5309, 0.2518, 0.5473], ["O", 0.5622, 0.2115, 0.6996], ["N", 0.1321, 0.1419, 0.6228], ["In", 0.0195, 0.8266, 0.8388], ["O", 0.2876, 0.8539, 0.2864], ["O", 0.7804, 0.7, 0.17], ["In", 0.3365, 0.4855, 0.4074], ["O", 0.8845, 0.9029, 0.7429], ["Ga", 0.7614, 0.0664, 0.0825], ["O", 0.6054, 0.7621, 0.3097], ["O", 0.2623, 0.8868, 0.0154], ["O", 0.3934, 0.178, 0.4898], ["Ga", 0.0976, 0.2225, 0.7597], ["O", 0.346, 0.3968, 0.2502], ["O", 0.1656, 0.9165, 0.7612], ["Ga", 0.2881, 0.6355, 0.8169], ["Ga", 0.6966, 0.1953, 0.3207], ["O", 0.7539, 0.4367, 0.1104], ["O", 0.4799, 0.9826, 0.3745], ["O", 0.1764, 0.5601, 0.6273], ["Ga", 0.8512, 0.347, 0.0241], ["O", 0.4047, 0.6797, 0.1821], ["O", 0.99, 0.3404, 0.4887], ["O", 0.5463, 0.8111, 0.5221], ["O", 0.4281, 0.2146, 0.9433], ["Ga", 0.2205, 0.9988, 0.8893]]}, "run_times": ["r²SCAN and HSE06 on the channel's crystal in our DFT code (8 atoms): 8 s on 16 vCPUs (Intel Xeon).", "melt, quench and vibrations of the glass with PET-MAD, 6 runs (124 atoms): 2,770 to 3,298 s each on 4 vCPUs (AMD EPYC).", "r²SCAN relaxation of the glass in our DFT code, 6 runs (124 atoms): 160 to 546 s each on 16 vCPUs (AMD EPYC, Intel Xeon).", "levels of the glass in our DFT code, once with HSE06 and twice with dielectric-dependent PBE0, 6 runs (124 atoms): 528 to 2,396 s each on 16 vCPUs (AMD EPYC, Intel Xeon).", "melt and quench of the insulator on the channel with PET-MAD, 10 runs (301 atoms): 838 to 1,819 s each on 16 vCPUs (AMD EPYC, Intel Xeon).", "r²SCAN relaxation of the stack in our DFT code, 10 runs (397 atoms): 209 to 415 s each on 16 vCPUs (AMD EPYC, Intel Xeon)."]}